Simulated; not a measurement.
{"formula": "Y2IrPt3Ga4", "space_group": "P-4m2", "property": "Bader charges", "method": {"name": "r²SCAN, with Bader's analysis of the density", "program": "our DFT code", "known_error": "In our tests on over 100 crystals, our DFT code's and VASP's mean charges of an element differed by 0.01 e in the median, and by about 0.3 e at most, in perchlorates, where our DFT code's match a calculation with all the electrons."}, "notes": ["Sites are numbered by element in the order of the structure's list, and are given only where an element's atoms differ by 0.05 e or more.", "A Bader charge is not an oxidation state: in a salt it's usually smaller, and in an alloy it also counts how the atoms share the space.", "Our own script averages the atoms' charges, and gives any maximum of the density on a bond between two like atoms of a non-metal or metalloid to those atoms.", "Electrons between the atoms, as in an electride, count as an atom's unless the density has a maximum there.", "The values leave out spin–orbit coupling."], "structure": {"cell": {"a": 4.159, "c": 10.511}, "sites": [["Y", "2g", 0, 0.5, 0.2424], ["Ir", "1a", 0, 0, 0], ["Pt", "1b", 0.5, 0.5, 0], ["Pt", "2g", 0, 0.5, 0.6372], ["Ga", "1c", 0.5, 0.5, 0.5], ["Ga", "1d", 0, 0, 0.5], ["Ga", "2g", 0, 0.5, 0.8697]], "relaxed_in": "r²SCAN", "starting_structure": "a calculated one from the Alexandria database"}, "values": {"mean_charges_e": {"Y": 1.86, "Ir": -1.05, "Pt": -1.49, "Ga": 0.45}, "charges_of_unlike_sites_e": {"Pt1": -1.08, "Pt2": -1.7, "Ga1": 0.5, "Ga2": 0.49, "Ga3": 0.41}, "mean_basin_volumes_Å3": {"Y": 15.4, "Ir": 22.0, "Pt": 24.8, "Ga": 13.6}}, "ground_state": {"method": "r²SCAN", "program": "our DFT code", "energy_above_hull_meV_per_atom": 5, "magnetic_order": "none"}, "run_times": {"this_property": ["Our DFT code, r²SCAN single point with Bader charges (10 atoms, 486 k-points): 48 s on 4 vCPUs (AMD EPYC)."]}}